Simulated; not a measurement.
{"formula": "MgCdZn2Se4", "space_group": "I-42m", "property": "infrared spectrum", "method": {"name": "r²SCAN+rVV10, from the harmonic vibrations at Γ and the Born charges, with the response to a field in r²SCAN", "program": "dft", "known_error": "In our tests of r²SCAN on 200 measured infrared and Raman lines of 41 crystals, half of the frequencies were within 1.6% and nine in ten within 7%, soft ones worst, but no intensity was compared with a measurement."}, "notes": ["By symmetry, the optical modes are 2A1 + 2B1, seen in Raman spectra alone; 4B2 + 6E, seen in both Raman and infrared spectra; and A2, seen in neither.", "Only a few kinds of bond are examined in naming a mode's motion, so it may also stretch others.", "The lines are at their harmonic, transverse frequencies. Stability away from Γ wasn't calculated. Intensities are areas, averaged over directions and for a mole of the formula as it's written. A relative one has the largest as 100, and is null where symmetry forbids the line. Brackets give the direction of the field that is absorbed. Only the main shares of the kinetic energy are given.", "The remaining notes are on the crystal's structure and ground state.", "The gap in r²SCAN+rVV10 is typically 20 to 30% too narrow, by our tests."], "structure": {"cell": {"a": 5.795, "c": 11.774}, "sites": [["Mg", "2a", 0, 0, 0], ["Cd", "2b", 0, 0, 0.5], ["Zn", "4d", 0, 0.5, 0.25], ["Se", "8i", 0.2438, 0.2438, 0.1343]], "relaxed_in": "r²SCAN+rVV10", "starting_structure": "a calculated one from the Alexandria database"}, "values": {"infrared_active_lines": 10, "strongest_line_cm-1": 285, "its_intensity_km_per_mol": 385, "total_intensity_km_per_mol": 1575, "highest_polar_longitudinal_frequency_cm-1": 329, "lines": [{"frequency_cm-1": 58, "symmetry": "E (⊥ c)", "relative_intensity": 0, "raman_active": true, "kinetic_energy": "Cd 37%, Se 34%, Zn 27%"}, {"frequency_cm-1": 74, "symmetry": "B2 (∥ c)", "relative_intensity": 2, "raman_active": true, "kinetic_energy": "Cd 46%, Se 41%"}, {"frequency_cm-1": 77, "symmetry": "B1", "relative_intensity": null, "raman_active": true, "kinetic_energy": "Zn 70%, Se 30%"}, {"frequency_cm-1": 93, "symmetry": "E (⊥ c)", "relative_intensity": 2, "raman_active": true, "kinetic_energy": "Se 53%, Zn 30%"}, {"frequency_cm-1": 170, "symmetry": "E (⊥ c)", "relative_intensity": 41, "raman_active": true, "kinetic_energy": "Zn 36%, Cd 32%, Se 30%"}, {"frequency_cm-1": 170, "symmetry": "A1", "relative_intensity": null, "raman_active": true, "kinetic_energy": "Se 100%"}, {"frequency_cm-1": 176, "symmetry": "A2", "relative_intensity": null, "raman_active": false, "kinetic_energy": "Se 100%", "motion": "stretches Zn–Se"}, {"frequency_cm-1": 188, "symmetry": "A1", "relative_intensity": null, "raman_active": true, "kinetic_energy": "Se 100%"}, {"frequency_cm-1": 192, "symmetry": "B2 (∥ c)", "relative_intensity": 2, "raman_active": true, "kinetic_energy": "Se 45%, Cd 31%, Zn 20%"}, {"frequency_cm-1": 196, "symmetry": "E (⊥ c)", "relative_intensity": 61, "raman_active": true, "kinetic_energy": "Se 51%, Zn 44%", "motion": "stretches Zn–Se"}, {"frequency_cm-1": 198, "symmetry": "B2 (∥ c)", "relative_intensity": 79, "raman_active": true, "kinetic_energy": "Zn 55%, Se 42%", "motion": "stretches Zn–Se"}, {"frequency_cm-1": 201, "symmetry": "E (⊥ c)", "relative_intensity": 66, "raman_active": true, "kinetic_energy": "Se 58%, Zn 40%", "motion": "stretches Zn–Se"}, {"frequency_cm-1": 205, "symmetry": "B1", "relative_intensity": null, "raman_active": true, "kinetic_energy": "Se 70%, Zn 30%", "motion": "stretches Zn–Se"}, {"frequency_cm-1": 285, "symmetry": "E (⊥ c)", "relative_intensity": 100, "raman_active": true, "kinetic_energy": "Mg 80%, Se 20%", "motion": "stretches Mg–Se"}, {"frequency_cm-1": 311, "symmetry": "B2 (∥ c)", "relative_intensity": 56, "raman_active": true, "kinetic_energy": "Mg 82%, Se 18%", "motion": "stretches Mg–Se"}]}, "ground_state": {"method": "r²SCAN+rVV10", "program": "dft", "energy_above_hull_meV_per_atom": 22, "magnetic_order": "none"}, "notes_on_the_results": {"notes": ["The Born charges, as means over directions and each element's atoms, are 1.91 for Mg, 2.14 for Cd, 2.07 for Zn and −2.05 for Se."]}, "run_times": {"this_property": ["r²SCAN+rVV10 finite-difference Γ-point phonons with their ground state (8 atoms, 75 k-points): 38 s on 16 vCPUs (AMD EPYC).", "r²SCAN DFPT permittivity and Born charges with their ground state (8 atoms, 75 k-points, further k-points of its own for the field's response): 64 s on 4 vCPUs (AMD EPYC).", "Together these used 14 vCPU-minutes."]}}